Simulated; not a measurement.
{"series": "The residual resistivity of amorphous Mo–N–O with about 25 at.% O", "what_changes": "the share of N, in place of Mo", "about": "These values are gathered from the members' own records, and the series may have further members that aren't given here. A pair of members is compared in the methods that have both. The methods disagree on it if two put it in opposite orders, each by more than any stated margin, and it's otherwise too close to tell if one is within that margin. Signs are counted likewise. A percentage is null where the mean size is within the margin. Agreement between methods doesn't show that they're right.", "quantities": [{"quantity": "the residual resistivity, in µΩ·cm", "methods_and_checks": ["The Kubo–Greenwood formula on plane-wave DFT in VASP, with our own extrapolation from an added scattering rate η to none, in three glasses of about 140 atoms that a learned potential quenched, with their atoms at rest after relaxations by a learned potential and then PBEsol. The cells' scatter leaves a value unsure by several per cent or more, in all the methods alike, so close members' order is unsure. We haven't tested the size of the glass's cell, or the speed of its quench. This method missed its lab check on glasses. r²SCAN (or PBEsol, for one with moments) was off by a factor of 1.5 on average, where our limit for passing is 1.35, against the measured resistivities of 14 amorphous alloys of transition metals with Si, Al or N. It was too low for 12 of them, and sevenfold too low for the richest in Si. It also put two of Ti with Si in the wrong order, among three pairs that differ only in composition. All were of two elements, only one had N, and none had Cu, Ru, Rh, Ir, B, C, O or two transition metals."], "members": [{"member": "15.0 at.% N", "r²SCAN": 248.0, "PBEsol": 231.0, "LDA": 229.0}, {"member": "30.0 at.% N", "note": "Above about 300 µΩ·cm, localisation and the functionals' too small gaps matter, so the true value may be far higher.", "r²SCAN": 350.0, "PBEsol": 322.0, "LDA": 320.0}], "agreement": {"margin": 10.0, "all methods": {"on_each_member's_sign": {"agree": 2, "disagree": 0}, "on_each_pair's_order": {"agree": 1, "disagree": 0}}, "PBEsol against r²SCAN": {"on_each_member's_sign": {"agree": 2, "disagree": 0}, "on_each_pair's_order": {"agree": 1, "disagree": 0}, "mean_difference": -22.5, "mean_absolute_difference_as_percent_of_the_mean_size": 7.5, "mean_absolute_difference_in_changes_between_members_as_percent_of_their_mean_size": 10.8}, "LDA against r²SCAN": {"on_each_member's_sign": {"agree": 2, "disagree": 0}, "on_each_pair's_order": {"agree": 1, "disagree": 0}, "mean_difference": -24.5, "mean_absolute_difference_as_percent_of_the_mean_size": 8.2, "mean_absolute_difference_in_changes_between_members_as_percent_of_their_mean_size": 10.8}}}]}